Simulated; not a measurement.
{"formula": "Na2Cu2TeSe", "space_group": "P-6m2", "property": "electric field gradients and quadrupole couplings", "method": {"name": "r²SCAN", "program": "dft", "known_error": "In our tests on 74 crystals, 83 quadrupole couplings of various elements lay typically 10% from the measured ones, and within 25% four times in five, though small ones can be far off."}, "notes": ["The gradients are for atoms at rest. Vzz is the tensor's principal value of largest size. A coupling is the size of eQVzz/h, for the isotope's tabulated quadrupole moment Q (Stone, IAEA, INDC(NDS)-0833, 2021). A site's number counts its element's sites in the structure's order.", "Spin–orbit coupling is left out, which can move the gradients at and beside Te. In our tests it moved some heavy elements' by next to nothing, and Bi's in Bi₂Se₃ by over half.", "The remaining notes are on the crystal's structure and ground state.", "r²SCAN puts Cu's and Ag's filled d levels too high, so such a compound's gap is typically 0.6 to 1.1 eV too narrow, and can close."], "values": {"sites": {"Na": {"Vzz_1e21_V_per_m2": -0.061, "asymmetry": 0.0, "isotope": "23Na", "quadrupole_coupling_size_MHz": 0.154, "highest_NQR_line_MHz": 0.077}, "Cu1": {"Vzz_1e21_V_per_m2": 7.97, "asymmetry": 0.0, "Vzz_axis": "along c", "isotope": "63Cu", "quadrupole_coupling_size_MHz": 42.4, "highest_NQR_line_MHz": 21.2}, "Cu2": {"Vzz_1e21_V_per_m2": 9.62, "asymmetry": 0.0, "Vzz_axis": "along c", "isotope": "63Cu", "quadrupole_coupling_size_MHz": 51.1, "highest_NQR_line_MHz": 25.6}, "Te": {"Vzz_1e21_V_per_m2": -4.54, "asymmetry": 0.0}, "Se": {"Vzz_1e21_V_per_m2": -14.2, "asymmetry": 0.0}}}, "structure": {"cell": {"a": 4.261, "c": 8.367}, "sites": [["Na", "2g", 0, 0, 0.2383], ["Cu", "1c", "1/3", "2/3", 0], ["Cu", "1f", "2/3", "1/3", 0.5], ["Te", "1d", "1/3", "2/3", 0.5], ["Se", "1e", "2/3", "1/3", 0]], "relaxed_in": "r²SCAN", "starting_structure": "a calculated one from the Open Quantum Materials Database"}, "ground_state": {"method": "r²SCAN", "program": "dft", "energy_above_hull_meV_per_atom": 47, "magnetic_order": "none"}, "notes_on_the_results": {"notes": ["By Löwdin's projections, Cu1's d orbitals hold 9.87 electrons, and dxy + dx²−y² − (dxz + dyz)/2 − dz² is −0.02, with z along the axis of Vzz; Cu2's d orbitals hold 9.87 electrons, and dxy + dx²−y² − (dxz + dyz)/2 − dz² is −0.03, with z along the axis of Vzz. These counts move charge from anions to cations, so they compare only between sites with like neighbours, and to about 0.03 electron. A positive imbalance makes Vzz more positive, but uneven p orbitals, which aren't counted, often outweigh it."]}, "run_times": {"this_property": ["r²SCAN single point with electric field gradients, 2 runs (6 atoms): 50 s (1,800 k-points) and 75 s (3,610 k-points) on 4 vCPUs (Intel Xeon).", "r²SCAN single point (6 atoms, 864 k-points): 36 s on 4 vCPUs (Intel Xeon).", "Together these used 11 vCPU-minutes."]}}